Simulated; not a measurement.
{"formula": "Y2CoSi", "space_group": "Amm2", "property": "plasma frequency and Fermi velocity", "method": {"name": "r²SCAN", "program": "The DFT code and BoltzTraP2 26.3.1", "known_error": "In our tests on 28 metals, its plasma frequencies missed the measured ones by 13% in the median and were mostly too high, most of all in the magnets Fe and FeSn, at 1.7 and 2.6 times the measured."}, "notes": ["BoltzTraP2 interpolated the bands from 375 irreducible k-points. The sums over the Fermi surface are at 300 K, without spin–orbit coupling. The plasma frequency is Drude's, unscreened. All electrons are taken to have one mean free path λ, which isn't calculated. Correlations that make electrons heavier are left out.", "These are the figures of the magnetic order that is given, and can change much with that order.", "The remaining notes are on the crystal's structure and ground state.", "r²SCAN puts the magnetic metals Cr, Fe and Co too low in energy beside many of their compounds, so one that has been made can seem unstable, most of all where that element is among its competing phases.", "r²SCAN can give a metal moments that are too large, or that the real one lacks, and can choose the wrong order."], "values": {"plasma_frequency_eV": 2.23, "rms_fermi_velocity_1e5_m_per_s": 2.55, "resistivity_times_mean_free_path_1e-16_ohm_m2": 27.9, "lowest_plasma_frequency_eV": 1.46, "highest_plasma_frequency_eV": 2.66, "resistivity_times_mean_free_path_along_best_axis_1e-16_ohm_m2": 21.4, "resistivity_times_mean_free_path_along_worst_axis_1e-16_ohm_m2": 50.1, "spin_polarisation_of_current_percent": -31}, "structure": {"cell": {"a": 4.012, "b": 4.008, "c": 10.781}, "sites": [["Y", "2a", 0, 0, 0], ["Y", "2b", 0.5, 0, 0.2794], ["Co", "2a", 0, 0, 0.7065], ["Si", "2b", 0.5, 0, 0.574]], "relaxed_in": "r²SCAN", "starting_structure": "a calculated one from the Open Quantum Materials Database"}, "ground_state": {"method": "r²SCAN", "program": "dft", "energy_above_hull_meV_per_atom": 73, "magnetic_order": "ferromagnetic"}, "notes_on_the_results": {"notes": ["The plasma frequency is 2.66 eV along a, 2.38 along b and 1.46 along c, with a root mean square of 2.23.", "The resistivity times λ is 21.4 × 10⁻¹⁶ Ω m² along a, 24.5 along b and 50.1 along c, with a harmonic mean of 27.9.", "The mean plasma frequency is 1.31 eV for the majority spin and 1.80 eV for the minority spin, which add in squares. In these sums the two spins have 0.16 and 0.48 states per eV and atom, with root-mean-square velocities of 3.02 and 2.38 × 10⁵ m/s. With one relaxation time, the current's spin polarisation is 31%, in favour of the minority spin."]}, "run_times": {"this_property": ["r²SCAN single point with band energies, 3 runs (4 atoms, 2,600 k-points, spin-polarised): from 75 s (bands at 156 k-points) to 99 s (bands at 320 k-points) on 16 vCPUs (AMD EPYC), summing to 4.2 min.", "BoltzTraP2, band interpolation and Boltzmann transport, 2 runs (4 atoms, 8 bands): 4 s (156 irreducible k-points) and 4 s (375 irreducible k-points) on 4 vCPUs (AMD EPYC).", "Together these used 67 vCPU-minutes."]}}